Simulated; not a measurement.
{"formula": "Zr2NbC3", "space_group": "Pnma", "property": "optical response and colour of a metal", "method": {"name": "r²SCAN", "program": "dft", "known_error": "In our tests on 21 metals, its reflectance near 633 nm missed the measured one by 4 percentage points in the median, but by 19 to 28 in copper, TiN and AuAl₂, and in an earlier test by 38 in VN."}, "notes": ["The spectrum is that of independent particles, without local fields or spin–orbit coupling. The free electrons' damping isn't calculated, but taken as 0.1 eV. The transitions between bands are smeared by 0.1 eV, and their lifetimes, which would smooth peaks and dips, are left out.", "A reflectance is a flat surface's at normal incidence, and the colour is that of its mirror reflection in daylight. They and ε are means over polarisations. The film is free-standing and has that mean ε, and the sunlight is AM1.5G. The sphere is far smaller than the wavelength, and a value for a range is a mean over photon energy.", "The lowest plasmon is taken as the first energy at which ε₁ rises through zero with an ε₂ under 2, or under 5 if that zero is sharp. The strongest peak of energy loss can lie far higher. Over 8 eV ε₁ often grazes zero, so the plasmon can be many eV wide, and another zero could have counted. Its energy hasn't been tested against measurement."], "structure": {"cell": {"a": 6.544, "b": 4.632, "c": 9.813}, "sites": [["Zr", "4c", 0.1239, 0.25, 0.2492], ["Zr", "4c", 0.1269, 0.25, 0.9167], ["Nb", "4c", 0.1245, 0.25, 0.5836], ["C", "4c", 0.3688, 0.25, 0.4196], ["C", "4c", 0.3754, 0.25, 0.7502], ["C", "4c", 0.3801, 0.25, 0.0805]], "relaxed_in": "r²SCAN", "starting_structure": "a calculated one from the Alexandria database"}, "values": {"unscreened_plasma_energy_of_free_electrons_eV": 4.55, "least_unscreened_plasma_energy_over_polarisations_eV": 4.31, "polarisation_of_plasmon_and_onset": "none, as they are those of the mean ε", "lowest_plasmon_eV": 16.77, "interband_onset_eV": null, "reflectance_percent": {"450 nm": 41, "550 nm": 39, "633 nm": 35, "650 nm": 34}, "permittivity_at_633_nm": {"ε1": 9.0, "ε2": 8.6}, "interband_ε2": {"0.5 eV": 41, "0.75 eV": 13, "1 eV": 8.1, "1.25 eV": 6.5, "1.5 eV": 6.2, "2 eV": 8.7, "3 eV": 13, "5 eV": 11}, "colour_CIELAB": {"L*": 68, "a*": -2, "b*": -3, "C*": 4}, "sunlight_absorbed_by_an_opaque_piece_percent": 52, "daylight_through_a_10_nm_film_percent": 36, "width_of_hyperbolic_range_eV": 0.0, "absorption_of_a_small_sphere_in_water_um2_per_um3": {"400 to 700 nm": 10, "700 to 1350 nm": 12}, "mean_interband_ε2_from_800_to_2500_nm": 11}, "ground_state": {"method": "r²SCAN", "program": "dft", "energy_above_hull_meV_per_atom": 14, "magnetic_order": "none"}, "notes_on_the_results": {"notes": ["The free electrons' plasma energy is 4.55 eV (4.6 along a, 4.8 along b and 4.3 along c). The mean ε₁ first rises through zero at 1.42 eV, but with an ε₂ of 6.9 that is too damped to count as a plasmon. The lowest zero that is sharp, or has little loss, is the plasmon at 16.77 eV.", "Up to 8 eV, the mean ε₂ of the transitions between bands has a local peak of 15 at 4.0 eV. It is already over 1 at 0.3 eV, the lowest energy that is looked at, so no onset is given. A clear window, in which it stays under 1 just above the plasmon, is looked for only where the plasmon lies under 5 eV.", "Between 0.5 and 5 eV, a small sphere of it in water absorbs with its most prominent peak at 1.33 eV, where its cross-section for each volume is 19 μm² per μm³ and ε is −2.7 + 6.8i for the polarisation that absorbs most. By 5 eV that cross-section has risen further, to 43. The sphere's plasmon needs ε₁ near −3.5 and a small ε₂.", "From 5.81 eV to 7.12 eV, ε₁ is negative for one polarisation and positive for another, and that is the widest of several such stretches. But to count as hyperbolic it has to be larger in size than ε₂ in both, and no such range is 0.05 eV wide. Within that stretch it comes nearest at 7.00 eV, where ε is −0.39 + 8.1i along a, 0.58 + 8.3i along b and −0.17 + 7.8i along c."]}, "run_times": {"this_property": ["r²SCAN single point with independent-particle optics (24 atoms, 210 k-points, 155 empty bands): 56 min on 16 vCPUs (AMD EPYC)."]}}